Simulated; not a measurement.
{"formula": "Sr4OCl6", "space_group": "P6_3mc", "property": "effective masses", "method": {"name": "r²SCAN+rVV10 without spin–orbit coupling or phonons, as the bare bands' conductivity masses, averaged over each edge's carriers at 300 K", "program": "The DFT code and BoltzTraP2 26.3.1", "known_error": "We have no test on bands as narrow as its holes', whose masses depend strongly on the functional, and whose real carriers often hop as small polarons, while in our tests the electrons' masses of 12 semiconductors were 8% off HSE06's."}, "notes": ["A carrier's mass is the harmonic mean over directions.", "The distance to the next band is the least at one k-point, among the states within 0.1 eV of the edge.", "The remaining notes are on the crystal's structure and ground state.", "The gap of a halide in r²SCAN+rVV10 is typically 25 to 35% too narrow, by our tests."], "structure": {"cell": {"a": 9.436, "c": 7.162}, "sites": [["Sr", "2b", "1/3", "2/3", 0], ["Sr", "6c", 0.1964, 0.8036, 0.4313], ["O", "2b", "1/3", "2/3", 0.3271], ["Cl", "6c", 0.1401, 0.8599, 0.0387], ["Cl", "6c", 0.4672, 0.5328, 0.7196]], "relaxed_in": "r²SCAN+rVV10", "starting_structure": "a measured one from the Crystallography Open Database"}, "values": {"electron_mass_mₑ": 0.41, "electron_masses_by_direction_mₑ": {"in the ab plane": 0.42, "along c": 0.38}, "electron_density_of_states_mass_mₑ": 0.4, "effective_density_of_conduction_states_at_300_K_per_cm3": 6.3e+18, "conduction_bottom_at": "Γ", "distance_to_the_next_conduction_band_eV": 0.58, "hole_mass_mₑ": 8.7, "hole_masses_by_direction_mₑ": {"in the ab plane": 11, "along c": 6.1}, "hole_density_of_states_mass_mₑ": 12, "effective_density_of_valence_states_at_300_K_per_cm3": 1.1e+21, "valence_top_at": "H", "distance_to_the_next_valence_band_eV": 0.0}, "ground_state": {"method": "r²SCAN+rVV10", "program": "dft", "energy_above_hull_meV_per_atom": 0, "magnetic_order": "none"}, "notes_on_the_results": {"notes": ["Two bands meet at the valence top."]}, "run_times": {"this_property": ["r²SCAN+rVV10 single point with band energies, 5 runs (22 atoms, 36 k-points): from 15 s (bands at 20 k-points) to 77 s (bands at 320 k-points) on 16 vCPUs (AMD EPYC), summing to 3.6 min.", "BoltzTraP2, band interpolation and Boltzmann transport (22 atoms, 7 bands, 125 irreducible k-points): 3 s on 4 vCPUs (AMD EPYC).", "Together these used 58 vCPU-minutes."]}}